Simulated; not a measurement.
{"title": "Co-reactant's ligand exchange, on α-cristobalite SiO₂(101) with 4.9 single silanols per nm²: first Sn(NMe₂)₄ binds at O–H and loses NMe₂ as HNMe₂; and in this step H₂S replaces the grafted group's NMe₂ with SH, releasing HNMe₂", "sort": "co-reactant's ligand exchange", "process": "Steps of this sort occur in a co-reactant's half-cycle of atomic layer deposition. These molecules and this surface are one of many combinations that were calculated for comparison, and need not be a working process.", "equation": "O–Sn(NMe₂)₃* + H₂S → O–Sn(NMe₂)₂(SH)* + HNMe₂", "notation": "A star marks what is bound to the surface. The atoms before a grafted atom count the surface's hydrogens that its ligands have taken, and it may be bonded to more. NMe₂ is dimethylamido.", "surface": "α-cristobalite SiO₂(101) with 4.9 single silanols per nm², carrying the product of O–H* + Sn(NMe₂)₄ → O–Sn(NMe₂)₃* + HNMe₂. Its Sn atom is bonded to one O of the face's own", "molecules": ["Sn(NMe₂)₄, tetrakis(dimethylamido)tin (TDMASn)", "H₂S, hydrogen sulfide", "HNMe₂, dimethylamine"], "series": [{"series": "on α-cristobalite SiO₂(101) with 4.9 single silanols per nm²: first M(NMe₂)₄ binds at O–H and loses NMe₂ as HNMe₂; and in this step H₂S replaces the grafted group's NMe₂ with SH, releasing HNMe₂", "what_changes": "the central atom M", "here": "Sn"}, {"series": "on α-cristobalite SiO₂(101) with 4.9 single silanols per nm²: first SnL₄ binds at O–H and loses L as HL; and in this step H₂S replaces the grafted group's L with SH, releasing HL", "what_changes": "the ligand L", "here": "NMe₂"}, {"series": "on α-cristobalite SiO₂(101) with 4.9 single silanols per nm²: first a precursor of Sn binds at O–H and loses NMe₂ as HNMe₂; and in this step H₂S replaces the grafted group's NMe₂ with SH, releasing HNMe₂", "what_changes": "the rest of the precursor", "here": "Sn(NMe₂)₄"}, {"series": "on α-cristobalite SiO₂(101) with 4.9 single silanols per nm²: first Sn(NMe₂)₄ binds at O–H and loses NMe₂ as HNMe₂; and in this step HY replaces the grafted group's NMe₂ with Y, releasing HNMe₂", "what_changes": "the molecule HY", "here": "H₂S"}], "method": {"slab": "The slab was cut from the bulk crystal, with two sheets of tetrahedra. Its lowest layers are held at the bulk's places, and their cut bonds are capped with H. Its top was annealed with the learned potential PET-MAD-S 1.6, and r²SCAN+rVV10 then chose among several forms. The cell has r²SCAN+rVV10's own lattice constants. For this record DFT relaxed all but the 40 held atoms of the slab's 139 (SnSi₃₂C₆H₃₃N₃O₆₄), in a periodic cell of 12.86 by 12.86 Å at 99° (1.63 nm²) that is 27.5 Å high. Any DFT that went into making the slab beforehand, as for its lattice constants, was done in our DFT code, another plane-wave PAW code.", "dft": "Plane-wave PAW DFT in VASP 6.6.1, with a cutoff of 500 eV, the Γ point alone, Gaussian smearing of 0.01 eV and a dipole correction. Each gas is one molecule in a box, at the same cutoff. The PAW datasets are VASP's C_GW_new, H_GW, N_GW_new, O_GW_new, S_h, Si and Sn_d, whose projectors are applied in real space on slabs. Structures were converged on r²SCAN+rVV10's own forces, to 0.03 eV/Å unless a doubt says otherwise, by our optimiser, in which a learned potential only chooses the next point. Each energy is then a single point from a fresh start, with its total moment held at a whole number. Where a closed shell on a slab had orbitals that polarise easily, or a narrow gap, a start with opposed moments was tried too, and a triplet if that won, if the gap was narrow or, in r²SCAN+rVV10, if one atom had filled and empty levels close together. A molecule with a small gap was tried at other total moments. Other methods began from r²SCAN+rVV10's moments, and on a slab kept an open shell's total. The lowest state is given, and that search can miss a lower one. The values in HSE06-D3(BJ), rev-vdW-DF2 and RPBE are such single points on r²SCAN+rVV10's structures, and not those methods' own minima or saddles. RPBE has no dispersion term, so can put a state that dispersion binds, as it does a large adsorbed molecule, far too high. Short launches in RPBE start each run, seed its spins, and print the charges of r²SCAN+rVV10's orbitals, which they then hold still. Their energies and forces, of which VASP can warn, aren't used.", "search": "Paths were searched with the potential PET-MAD (PET-MAD-S 1.6, learned from r²SCAN without spin), with D3(BJ) added. From 7 choices of reacting atoms it relaxed 222 poses with the bonds half made, tried to climb from 32 of them to saddles, and drove the bonds from 20 other starts, and found 47 paths, repeats included. The choices were of these sorts: at the grafted Sn, with the molecule's hydrogen going straight to the NMe₂; at the grafted Sn, with the molecule's proton passed on by an OH bonded to one Si. A second learned potential made 166 further searches for saddles and relaxed 200 poses of the adsorbed gas. The path that is given began as the second potential's proposal. 5 of the lowest paths were then tried in DFT. The record gives one that runs downhill from the gas if there is one, and otherwise the lowest, preferring those without side reactions. Each saddle has a negative curvature in DFT, and was followed down on both sides. A lower path, or another reaction altogether, may exist. Any barrier between the gas and the path's start wasn't searched for in DFT.", "clusters": "A value “on a cluster” is the slab's in HSE06-D3(BJ), plus the named method's less HSE06-D3(BJ)'s on C2H17N3O2SSiSn, which is cut from each structure around the reacting atoms, with H on its 8 cut bonds. A gas is its own cluster. Those runs are PySCF's, all-electron and scalar-relativistic (X2C), with density fitting and no counterpoise correction. The functionals are in x2c-TZVPPall with added diffuse functions, and the VV10 and rVV10 terms are evaluated on densities that were converged without them. CCSD(T) is on restricted Hartree–Fock orbitals in x2c-TZVPPall, with a frozen core, and without the empty natural orbitals that MP2 and HSE06 hardly fill. MP2 adds those orbitals and the step to x2c-QZVPPall with diffuse functions, without extrapolating. Whatever the cluster leaves out, such as most of a molecule's binding by dispersion, stays the hybrid's. As a test of the cut, the change from r²SCAN+rVV10 to HSE06-D3(BJ) in the barrier differs by 0.02 eV between cluster and slab, or 9% of that value. In six other cases, ωB97M-V's values on a cluster lay a mean 0.07 eV (6%) from its values on the whole slab in our DFT code, mostly binding more, and 0.19 eV (25%) for one adsorption.", "zero_point_terms": "They are harmonic, from the vibrations of 16 atoms at and around the reacting bonds, with all the others held. Each is for r²SCAN+rVV10's own states, and needn't suit a method whose value is between others. DFT's are from central differences of 0.03 Å, which soften the turning of an X–H, so that a free H₂'s or HF's reads up to about 200i cm⁻¹. "}, "known_errors": ["This sort of step missed our check against measurements. Against 4 measured apparent activation energies, of silanes with silica's OH and of water with Al–CH₃, with zero-point terms added, r²SCAN+rVV10 was off by 0.27 eV on average (31% of their mean size), and too low in 2. On the same structures the error was 0.26 eV (30%) in HSE06-D3(BJ), 0.28 eV (33%) in rev-vdW-DF2, 0.48 eV (56%) in RPBE. Of 5 differences over 0.3 eV between those cases, r²SCAN+rVV10 had the right sign in 3, and was off by 0.45 eV (55%) on average. One reference was measured in supercritical CO₂, and one is our slope through two measured rates. No barrier of a metal precursor, or on a nitride, was checked. As a rough test of energies, one molecule's ligand exchanges in r²SCAN+rVV10 released this share of a whole cycle's measured heat, which includes the film's condensation: 72% for Al₂O₃. These checks, and any counts of repeated searches, are from calculations in our DFT code, another code. On our DFT code's structures for 81 cases, VASP's barriers and energies differed from that code's by a mean 0.016 eV in r²SCAN+rVV10 (1.4% of their mean size), by 0.009 eV or less in HSE06-D3(BJ) and RPBE (under 1%), and by 0.031 eV in rev-vdW-DF2 (3%). In the 38 quickest of 64 cases that were repeated whole, r²SCAN+rVV10's values differed by a median 0.013 eV (1%). But three of those searches ended with another path or site, and had values up to fourfold, or 1.5 eV, apart.", "In 97 random steps of this kind, searched with one potential, a second search with twice the tries found a path more than 0.1 eV lower, or one with no barrier, in 16, where barriers averaged 0.9 eV. Three slower ones hadn't ended, and neither search can find a mechanism that wasn't among its routes.", "In our DFT code, a finer k-mesh moved barriers and reaction energies by under 0.01 eV on average (under 1%), and by 0.17 eV at most.", "Energies are electronic ones, extrapolated to no smearing, with no zero-point, thermal or entropy terms and no spin–orbit coupling. They hold for this slab and coverage, and the slab's size wasn't varied for this case."], "reacting_bonds": {"site_and_mechanism": "at the grafted Sn, with the molecule's hydrogen going straight to the NMe₂", "bonds_to_form": ["H141–N132", "Sn112–S140"], "bonds_to_break": ["S140–H141"], "bonds_free_to_break_or_stay": ["Sn112–N132"]}, "outcome": "Two saddles were found on the path.", "values": [{"quantity": "barrier", "definition": "The energy of saddle 2 less that of intermediate 1. It's the path's largest rise from a minimum to a later saddle. In CCSD(T) on a cluster and RPBE, another of the path's saddles or minima gives a larger value, which is the one given.", "eV": {"r²SCAN+rVV10": 0.24, "CCSD(T) on a cluster": 0.28, "HSE06-D3(BJ)": 0.16, "rev-vdW-DF2": 0.19, "RPBE": 0.3, "ωB97M-V on a cluster": 0.25}, "agreement": "The slab's 3 methods with dispersion span 0.08 eV, or 33% of r²SCAN+rVV10's value.", "zero_point_term_to_add_eV": {"r²SCAN+rVV10": -0.01}}, {"quantity": "saddle's energy from the gas", "definition": "The energy of saddle 2 less that of the reactants apart. It's negative where the saddle lies below the gas's level. In RPBE and ωB97M-V on a cluster, another of the path's saddles or minima gives a larger value, which is the one given.", "eV": {"r²SCAN+rVV10": -0.43, "CCSD(T) on a cluster": -0.28, "HSE06-D3(BJ)": -0.43, "rev-vdW-DF2": -0.35, "RPBE": 0.21, "ωB97M-V on a cluster": -0.29}, "agreement": "The slab's 3 methods with dispersion agree on the sign, and span 0.08 eV, or 19% of r²SCAN+rVV10's value. RPBE, without dispersion, has the opposite sign to r²SCAN+rVV10.", "zero_point_term_to_add_eV": {"r²SCAN+rVV10": 0.18}}, {"quantity": "reverse barrier", "definition": "The energy of saddle 2 less that of the path's end. It's the largest such rise on the way back from the path's end. In RPBE and ωB97M-V on a cluster, another of the path's saddles or minima gives a larger value, which is the one given.", "eV": {"r²SCAN+rVV10": 0.42, "CCSD(T) on a cluster": 0.34, "HSE06-D3(BJ)": 0.31, "rev-vdW-DF2": 0.35, "RPBE": 0.2, "ωB97M-V on a cluster": 0.36}, "agreement": "The slab's 3 methods with dispersion span 0.11 eV, or 26% of r²SCAN+rVV10's value.", "zero_point_term_to_add_eV": {"r²SCAN+rVV10": -0.06}}, {"quantity": "largest rise", "definition": "Each method's own largest rise from one state to a later one, between the reactants and the products, among the states that it calculated. In r²SCAN+rVV10 it's from intermediate 1 to saddle 2.", "eV": {"r²SCAN+rVV10": 0.24, "CCSD(T) on a cluster": 0.28, "HSE06-D3(BJ)": 0.16, "rev-vdW-DF2": 0.19, "RPBE": 0.35, "ωB97M-V on a cluster": 0.25}, "agreement": "The slab's 3 methods with dispersion span 0.08 eV, or 33% of r²SCAN+rVV10's value.", "zero_point_term_to_add_eV": {"r²SCAN+rVV10": -0.01}}, {"quantity": "adsorption energy", "definition": "The energy of the adsorbed complex less that of the reactants apart. It's negative where the gas binds, before it reacts. Only places near the reacting sites were searched.", "eV": {"r²SCAN+rVV10": -0.55, "CCSD(T) on a cluster": -0.56, "HSE06-D3(BJ)": -0.57, "rev-vdW-DF2": -0.51, "RPBE": -0.09, "ωB97M-V on a cluster": -0.54}, "agreement": "The slab's 3 methods with dispersion agree on the sign, and span 0.06 eV, or 11% of r²SCAN+rVV10's value. RPBE, without dispersion, has the same sign as r²SCAN+rVV10.", "zero_point_term_to_add_eV": {"r²SCAN+rVV10": 0.08}}, {"quantity": "reaction energy", "definition": "The energy of the products apart less that of the reactants apart. It's negative where the step releases energy. The surface after was relaxed from this path's end, and may not be in its lowest form.", "eV": {"r²SCAN+rVV10": -0.66, "CCSD(T) on a cluster": -0.6, "HSE06-D3(BJ)": -0.72, "rev-vdW-DF2": -0.65, "RPBE": -0.94, "ωB97M-V on a cluster": -0.65}, "agreement": "The slab's 3 methods with dispersion agree on the sign, and span 0.07 eV, or 11% of r²SCAN+rVV10's value. RPBE, without dispersion, has the same sign as r²SCAN+rVV10.", "zero_point_term_to_add_eV": {"r²SCAN+rVV10": 0.13}}, {"quantity": "reaction energy before anything leaves", "definition": "The energy of the path's end less that of the reactants apart.", "eV": {"r²SCAN+rVV10": -0.85, "CCSD(T) on a cluster": -0.62, "HSE06-D3(BJ)": -0.74, "rev-vdW-DF2": -0.7, "RPBE": 0.01, "ωB97M-V on a cluster": -0.65}, "agreement": "The slab's 3 methods with dispersion agree on the sign, and span 0.15 eV, or 18% of r²SCAN+rVV10's value.", "zero_point_term_to_add_eV": {"r²SCAN+rVV10": 0.24}}, {"quantity": "desorption energy of what leaves", "definition": "The energy of the products apart less that of the path's end. It includes the surface's relaxation afterwards, and no barrier to it was searched for.", "eV": {"r²SCAN+rVV10": 0.19, "CCSD(T) on a cluster": 0.02, "HSE06-D3(BJ)": 0.02, "rev-vdW-DF2": 0.05, "RPBE": -0.95, "ωB97M-V on a cluster": 0.0}, "agreement": "The slab's 3 methods with dispersion agree on the sign, and span 0.17 eV, or 89% of r²SCAN+rVV10's value. RPBE, without dispersion, has the opposite sign to r²SCAN+rVV10.", "zero_point_term_to_add_eV": {"r²SCAN+rVV10": -0.11}}], "rate_constants": {"about": "log₁₀ of rates in s⁻¹ over one saddle at one site, by harmonic transition-state theory. Each takes its method's energies, and r²SCAN+rVV10's quantum vibrations of the atoms that the zero-point terms cover, with those under 50 cm⁻¹ raised to that. The spread is that of the methods with dispersion. It isn't the whole error, since tunnelling, other paths, anharmonic motion and the other atoms' entropy are left out. None is given where a barrier is too low for the theory, or from a molecule that the method binds by under 3kT. They haven't been checked against measurements, and aren't rates of growth or etching.", "tables": [{"of": "From the gas over saddle 2. It's for a free site and an ideal gas at 1 Torr, and holds while adsorbed molecules mostly desorb again. None is given where they would mostly fill the site. In RPBE another saddle or minimum gives a larger rise, so there the step is probably slower.", "rates": [{"celsius": 100, "log10_per_second": {"r²SCAN+rVV10": 5.0, "CCSD(T) on a cluster": 2.9, "HSE06-D3(BJ)": 5.0, "rev-vdW-DF2": 3.8, "RPBE": -2.6, "ωB97M-V on a cluster": 3.3}, "spread_in_decades": 2.1}, {"celsius": 200, "log10_per_second": {"r²SCAN+rVV10": 4.2, "CCSD(T) on a cluster": 2.5, "HSE06-D3(BJ)": 4.2, "rev-vdW-DF2": 3.3, "RPBE": -1.8, "ωB97M-V on a cluster": 2.9}, "spread_in_decades": 1.7}, {"celsius": 300, "log10_per_second": {"r²SCAN+rVV10": 3.7, "CCSD(T) on a cluster": 2.3, "HSE06-D3(BJ)": 3.7, "rev-vdW-DF2": 3.0, "RPBE": -1.2, "ωB97M-V on a cluster": 2.6}, "spread_in_decades": 1.4}, {"celsius": 400, "log10_per_second": {"r²SCAN+rVV10": 3.4, "CCSD(T) on a cluster": 2.2, "HSE06-D3(BJ)": 3.4, "rev-vdW-DF2": 2.7, "RPBE": -0.8, "ωB97M-V on a cluster": 2.4}, "spread_in_decades": 1.2}]}, {"of": "From intermediate 1 over saddle 2. In CCSD(T) on a cluster and RPBE another saddle or minimum gives a larger rise, so there the step is probably slower.", "rates": [{"celsius": 100, "log10_per_second": {"r²SCAN+rVV10": 9.3, "CCSD(T) on a cluster": 9.5, "HSE06-D3(BJ)": 10.5, "rev-vdW-DF2": 10.0, "RPBE": null, "ωB97M-V on a cluster": 9.2}, "spread_in_decades": 1.3}, {"celsius": 200, "log10_per_second": {"r²SCAN+rVV10": 10.0, "CCSD(T) on a cluster": 10.1, "HSE06-D3(BJ)": 10.9, "rev-vdW-DF2": 10.6, "RPBE": null, "ωB97M-V on a cluster": 9.9}, "spread_in_decades": 1.0}, {"celsius": 300, "log10_per_second": {"r²SCAN+rVV10": 10.5, "CCSD(T) on a cluster": 10.5, "HSE06-D3(BJ)": 11.2, "rev-vdW-DF2": 10.9, "RPBE": null, "ωB97M-V on a cluster": 10.4}, "spread_in_decades": 0.8}, {"celsius": 400, "log10_per_second": {"r²SCAN+rVV10": 10.8, "CCSD(T) on a cluster": 10.8, "HSE06-D3(BJ)": 11.4, "rev-vdW-DF2": 11.1, "RPBE": null, "ωB97M-V on a cluster": 10.7}, "spread_in_decades": 0.7}]}]}, "notes": ["A separate search over sites and conformers found no product of this equation alone that lies more than 0.05 eV below this path's.", "In the potential, 4 of the 47 paths that were found reached the product with no saddle.", "HSE06-D3(BJ)'s exact exchange is on VASP's coarser grid (PRECFOCK = Fast). "], "states": {"about": "All of these are r²SCAN+rVV10's, unless a key names another method. An atom's number is its place in the cell, and a bonded neighbour is any atom within about 1.3 times the sum of the covalent radii, which at a saddle can be a mere contact. Energies count from the surface before the step, with any arriving gas far away. An imaginary wavenumber is from DFT's curvature along a direction that the optimiser's model gave, so its size is roughly a lower limit. Stiff vibrations are the harmonic ones above 1300 cm⁻¹, of the atoms around the reacting bonds alone. A slab's gap and edges are those of the whole thin slab at its k-points, surface states and underside included, so they aren't the material's own. Where a molecule has no bound empty level, its LUMO is a state of its box. The dipole is the whole cell's, and is positive where its positive end is on top. Bader's charges are from VASP's smooth valence density, in basins that critic2 found, and in tests lay up to 0.23 e from those of our DFT code (about 6% of Si's, and 10% of H's). ", "in_order": [{"state": "the surface before the step", "is": "a minimum", "lengths_Å": {"Sn112–N132": 2.01}, "bonded_neighbours_Å": {"Sn112": "O98 1.95, N132 2.01, N123 2.04, N114 2.07", "N132": "C133 1.45, C131 1.45, Sn112 2.01"}, "bader_charges_e": {"Sn112": 2.16, "N132": -1.28}, "gap_eV": {"r²SCAN+rVV10": 3.48, "HSE06-D3(BJ)": 4.55}, "band_edges_from_the_vacuum_eV": {"r²SCAN+rVV10": {"highest_filled": -5.1, "lowest_empty": -1.63}, "HSE06-D3(BJ)": {"highest_filled": -5.78, "lowest_empty": -1.24}}, "dipole_e_Å": 0.82}, {"state": "the arriving gas", "is": "a molecule of H₂S", "lengths_Å": {"S140–H141": 1.34}, "stiff_vibrations_per_cm": [2692, 2705], "bonded_neighbours_Å": {"S140": "H141 1.34, H142 1.34", "H141": "S140 1.34"}, "bader_charges_e": {"S140": 0.12, "H141": -0.06}, "homo_lumo_gap_eV": {"r²SCAN+rVV10": 6.15, "HSE06-D3(BJ)": 6.45}}, {"state": "the adsorbed complex", "is": "a minimum off the path, the lowest that was found with the gas whole, which may lie at another site", "energy_eV": -0.55, "lengths_Å": {"S140–H141": 1.36, "S140–H110": 2.26, "H141–N132": 2.16}, "bonded_neighbours_Å": {"H110": "O106 0.98", "N132": "C133 1.46, C131 1.46, Sn112 2.04", "S140": "H142 1.35, H141 1.36", "H141": "S140 1.36"}, "bader_charges_e": {"H110": 0.66, "N132": -1.26, "S140": -0.07, "H141": 0.06, "sum over the atoms from the gas": 0.01}, "gap_eV": {"r²SCAN+rVV10": 3.75, "HSE06-D3(BJ)": 4.8}, "dipole_e_Å": 0.81}, {"state": "the path's start", "is": "a minimum", "energy_eV": -0.48, "lengths_Å": {"H141–N132": 1.7, "Sn112–S140": 4.45, "S140–H141": 1.42, "Sn112–N132": 2.07}}, {"state": "saddle 1", "is": "a saddle", "energy_eV": -0.48, "lengths_Å": {"H141–N132": 1.46, "Sn112–S140": 4.37, "S140–H141": 1.53, "Sn112–N132": 2.1}, "angles_deg": {"S140–H141–N132": 169, "Sn112–N132–H141": 112, "H141–S140–Sn112": 20, "N132–Sn112–S140": 37}, "imaginary_wavenumber_per_cm": 289, "bonded_neighbours_Å": {"Sn112": "O98 1.94, N123 2.03, N114 2.05, N132 2.10", "N132": "C133 1.47, C131 1.47, Sn112 2.10", "S140": "H142 1.34, H141 1.53", "H141": "S140 1.53"}, "bader_charges_e": {"Sn112": 2.15, "N132": -1.21, "S140": -0.38, "H141": 0.3}, "gap_eV": {"r²SCAN+rVV10": 3.61, "HSE06-D3(BJ)": 4.64}, "dipole_e_Å": 1.1}, {"state": "intermediate 1", "is": "a minimum", "energy_eV": -0.67, "lengths_Å": {"H141–N132": 1.07, "Sn112–S140": 4.74, "S140–H141": 2.15, "Sn112–N132": 2.23}, "bonded_neighbours_Å": {"Sn112": "O98 1.94, O104 2.53, N123 2.02, N114 2.06, N132 2.23", "N132": "H141 1.07, C133 1.48, C131 1.49, Sn112 2.23", "S140": "H142 1.34", "H141": "N132 1.07"}, "bader_charges_e": {"Sn112": 2.19, "N132": -1.23, "S140": -0.59, "H141": 0.48}, "gap_eV": {"r²SCAN+rVV10": 2.43, "HSE06-D3(BJ)": 3.28}, "dipole_e_Å": 0.9, "other_bonds_since_the_reactants": "O104–Sn112 formed"}, {"state": "saddle 2", "is": "a saddle", "energy_eV": -0.43, "lengths_Å": {"H141–N132": 1.07, "Sn112–S140": 3.53, "S140–H141": 1.97, "Sn112–N132": 2.2}, "angles_deg": {"S140–H141–N132": 160, "Sn112–N132–H141": 95, "H141–S140–Sn112": 44, "N132–Sn112–S140": 58}, "bonded_neighbours_Å": {"Sn112": "O98 1.94, N123 2.02, N114 2.06, N132 2.20", "N132": "H141 1.07, C133 1.47, C131 1.47, Sn112 2.20", "S140": "H142 1.34", "H141": "N132 1.07"}, "bader_charges_e": {"Sn112": 2.12, "N132": -1.26, "S140": -0.58, "H141": 0.49}, "gap_eV": {"r²SCAN+rVV10": 2.86, "HSE06-D3(BJ)": 3.67}, "dipole_e_Å": 1.09}, {"state": "the path's end", "is": "a minimum", "energy_eV": -0.85, "lengths_Å": {"H141–N132": 1.02, "Sn112–S140": 2.55, "S140–H141": 2.53, "Sn112–N132": 2.36}, "bonded_neighbours_Å": {"Sn112": "O98 1.97, N123 2.08, N114 2.12, N132 2.36, S140 2.55", "N132": "H141 1.02, C131 1.47, C133 1.47, Sn112 2.36", "S140": "H142 1.35, Sn112 2.55", "H141": "N132 1.02"}, "bader_charges_e": {"Sn112": 2.08, "N132": -1.21, "S140": -0.42, "H141": 0.45}, "gap_eV": {"r²SCAN+rVV10": 3.0, "HSE06-D3(BJ)": 3.89}, "dipole_e_Å": 1.05}, {"state": "the surface after the step", "is": "a minimum", "lengths_Å": {"Sn112–S140": 2.4}, "stiff_vibrations_per_cm": [2650], "bonded_neighbours_Å": {"Sn112": "O98 1.95, N123 2.05, N114 2.05, S140 2.40", "S140": "H142 1.35, Sn112 2.40"}, "bader_charges_e": {"Sn112": 2.02, "S140": -0.36}, "gap_eV": {"r²SCAN+rVV10": 3.68, "HSE06-D3(BJ)": 4.66}, "band_edges_from_the_vacuum_eV": {"r²SCAN+rVV10": {"highest_filled": -5.82, "lowest_empty": -2.14}, "HSE06-D3(BJ)": {"highest_filled": -6.47, "lowest_empty": -1.81}}, "dipole_e_Å": 0.64}, {"state": "the leaving gas", "is": "a molecule of C₂H₇N", "lengths_Å": {"H141–N132": 1.01}, "bonded_neighbours_Å": {"N132": "H141 1.01, C131 1.45, C133 1.45", "H141": "N132 1.01"}, "bader_charges_e": {"N132": -1.14, "H141": 0.39}, "homo_lumo_gap_eV": {"r²SCAN+rVV10": 5.13, "HSE06-D3(BJ)": 5.61}}]}, "structures": {"about": "Positions in Å of the reacting groups and the atoms that hold them, with the vacuum along +z. The slab is periodic in its plane, so two bonded atoms may be printed a cell apart. The minima and saddles are r²SCAN+rVV10's.", "the path's start": "O98 1.26 11.37 13.76; Sn112 1.71 11.40 15.65; N114 2.15 13.36 16.08; N123 3.16 9.98 15.82; C131 -1.27 11.66 15.90; N132 -0.14 10.89 16.42; C133 -0.23 10.66 17.85; H134 -1.14 11.87 14.84; H135 -1.42 12.61 16.43; H136 -2.19 11.06 16.01; H137 0.65 10.11 18.22; H138 -1.12 10.05 18.07; H139 -0.32 11.60 18.43; S140 -1.32 8.14 15.55; H141 -0.65 9.35 15.90; H142 -1.18 8.41 14.24", "saddle 1": "O98 1.26 11.36 13.74; Sn112 1.71 11.35 15.64; N114 2.13 13.31 16.09; N123 3.13 9.91 15.81; C131 -1.29 11.65 15.81; N132 -0.19 10.83 16.35; C133 -0.30 10.66 17.80; H134 -1.11 11.86 14.75; H135 -1.42 12.59 16.34; H136 -2.22 11.08 15.88; H137 0.53 10.05 18.18; H138 -1.24 10.12 18.02; H139 -0.33 11.61 18.34; S140 -1.30 8.19 15.57; H141 -0.60 9.50 15.92; H142 -1.16 8.44 14.26", "saddle 2": "O98 1.16 11.21 13.84; Sn112 1.15 11.07 15.77; N114 1.75 12.99 16.22; N123 2.53 9.78 16.47; C131 -1.79 12.16 15.64; N132 -0.97 11.16 16.35; C133 -1.23 11.09 17.80; H134 -1.49 12.17 14.59; H135 -1.65 13.15 16.06; H136 -2.84 11.88 15.70; H137 -0.68 10.25 18.22; H138 -2.30 10.93 17.97; H139 -0.93 12.02 18.30; S140 -0.99 8.28 15.49; H141 -1.20 10.18 15.98; H142 -0.90 8.59 14.19", "the path's end": "O98 1.34 11.33 13.80; Sn112 1.42 11.05 15.75; N114 1.65 13.13 16.08; N123 3.36 10.58 16.34; C131 -1.53 12.47 15.63; N132 -0.87 11.31 16.25; C133 -1.32 11.05 17.64; H134 -1.15 12.57 14.62; H135 -1.31 13.37 16.19; H136 -2.61 12.33 15.59; H137 -0.83 10.14 18.00; H138 -2.40 10.91 17.67; H139 -1.05 11.89 18.28; S140 0.61 8.64 15.72; H141 -1.13 10.47 15.72; H142 -0.13 8.84 14.61"}, "notes_on_the_results": {"doubts": ["The barrier counts from intermediate 1, in which a bond has already changed, and which lies 0.13 eV below the whole adsorbed gas."]}, "run_times": ["search for the lowest product with the learned potential PET-MAD and D3(BJ), 2 runs (142 to 149 atoms): 488 to 1,424 s each on 16 vCPUs (AMD EPYC, Intel Xeon).", "first guesses at the step's saddles with the learned potential PET-MAD and D3(BJ), 2 runs (142 to 149 atoms): 614 to 914 s each on 16 vCPUs (AMD EPYC).", "relaxations with a learned potential, and not DFT, 3 runs (132 to 142 atoms): 46 to 87 s each on one shared H100.", "checks of the proposed structures with the learned potential PET-MAD and D3(BJ), 3 runs (142 to 149 atoms): 62 to 410 s each on 8 vCPUs (AMD EPYC, Intel Xeon).", "search for the step's paths with the learned potential PET-MAD and D3(BJ) (142 atoms): 5,321 s on 16 vCPUs (AMD EPYC).", "searches for saddles and their ends with a learned potential, and not DFT, 3 runs (142 atoms): 26 to 151 s each on one shared H100.", "single points of a molecule or a capped cluster in HSE06-D3(BJ), ωB97M-V, r²SCAN+rVV10, in a triple-zeta basis, in PySCF, 4 runs (3 to 24 atoms): 9 to 212 s each on 8 vCPUs (AMD EPYC, Intel Xeon).", "CCSD(T) of a molecule or a capped cluster in a triple-zeta basis, with MP2 in a quadruple-zeta one, in PySCF, 2 runs (17 to 24 atoms): 620 to 1,224 s each on 16 vCPUs (AMD EPYC).", "CCSD(T) of a molecule or a capped cluster in a triple-zeta basis, with MP2 in a quadruple-zeta one, in PySCF, 2 runs (3 to 10 atoms): 7 to 26 s each on 8 vCPUs (AMD EPYC, Intel Xeon).", "single points of a molecule or a capped cluster in HSE06-D3(BJ), ωB97M-V, r²SCAN+rVV10, in a triple-zeta basis, in PySCF, 5 runs (27 atoms): 177 to 284 s each on 16 vCPUs (AMD EPYC).", "CCSD(T) of a molecule or a capped cluster in a triple-zeta basis, with MP2 in a quadruple-zeta one, in PySCF, in which at least one calculation stopped for want of memory, 5 runs (27 atoms): 65 to 132 s each on 16 vCPUs (AMD EPYC).", "CCSD(T) of a molecule or a capped cluster in a triple-zeta basis, with MP2 in a quadruple-zeta one, in PySCF, 5 runs (27 atoms): 1,476 to 2,349 s each on 32 vCPUs (AMD EPYC, Intel Xeon)."]}